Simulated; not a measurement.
{"formula": "Na2In2S3", "space_group": "C2/m", "property": "electric field gradients and quadrupole couplings", "method": {"name": "r²SCAN", "program": "dft", "known_error": "In our tests on 74 crystals, 83 quadrupole couplings of various elements lay typically 10% from the measured ones, and within 25% four times in five, though small ones can be far off."}, "notes": ["The gradients are for atoms at rest. Vzz is the tensor's principal value of largest size. A coupling is the size of eQVzz/h, for the isotope's tabulated quadrupole moment Q (Stone, IAEA, INDC(NDS)-0833, 2021). A site's number counts its element's sites in the structure's order.", "Spin–orbit coupling is left out, which can move the gradients at and beside In. In our tests it moved some heavy elements' by next to nothing, and Bi's in Bi₂Se₃ by over half.", "The remaining notes are on the crystal's structure and ground state.", "The gap in r²SCAN is typically 20 to 30% too narrow, by our tests."], "values": {"sites": {"Na1": {"Vzz_1e21_V_per_m2": -0.195, "asymmetry": 0.8, "isotope": "23Na", "quadrupole_coupling_size_MHz": 0.489, "highest_NQR_line_MHz": 0.269}, "Na2": {"Vzz_1e21_V_per_m2": -0.7, "asymmetry": 0.22, "isotope": "23Na", "quadrupole_coupling_size_MHz": 1.77, "highest_NQR_line_MHz": 0.891}, "Na3": {"Vzz_1e21_V_per_m2": 0.132, "asymmetry": 0.42, "isotope": "23Na", "quadrupole_coupling_size_MHz": 0.333, "highest_NQR_line_MHz": 0.171}, "In": {"Vzz_1e21_V_per_m2": -12.2, "asymmetry": 0.05, "Vzz_axis": "towards a neighbouring In", "isotope": "115In", "quadrupole_coupling_size_MHz": 227, "highest_NQR_line_MHz": 37.8}, "S1": {"Vzz_1e21_V_per_m2": -7.37, "asymmetry": 0.79, "isotope": "33S", "quadrupole_coupling_size_MHz": 12.4, "highest_NQR_line_MHz": 6.8}, "S2": {"Vzz_1e21_V_per_m2": -7.79, "asymmetry": 0.7, "isotope": "33S", "quadrupole_coupling_size_MHz": 13.1, "highest_NQR_line_MHz": 7.05}}}, "structure": {"cell": {"a": 6.873, "b": 11.878, "c": 8.761, "beta": 104.66}, "sites": [["Na", "2a", 0, 0, 0], ["Na", "2d", 0, 0.5, 0.5], ["Na", "4g", 0, 0.3397, 0], ["In", "8j", 0.0545, 0.1683, 0.6618], ["S", "4i", 0.2625, 0, 0.7792], ["S", "8j", 0.2357, 0.1669, 0.212]], "relaxed_in": "r²SCAN", "starting_structure": "a guess, made by putting other elements into another crystal's structure, and relaxing or resizing it with learned potentials"}, "ground_state": {"method": "r²SCAN", "program": "dft", "energy_above_hull_meV_per_atom": 0, "magnetic_order": "none"}, "notes_on_the_results": {"notes": ["By Löwdin's projections, In's p orbital along the axis of Vzz holds 0.72 electrons, and the two across it 0.48 each on average. These counts move charge from anions to cations, so they compare only between sites with like neighbours, and to about 0.03 electron. In our tests such counts followed large changes of a gradient, but not always those of about 10%."]}, "run_times": {"this_property": ["r²SCAN single point with electric field gradients (14 atoms, 135 k-points): 4 s on 16 vCPUs (AMD EPYC).", "r²SCAN single point (14 atoms, 135 k-points): 5 s on 16 vCPUs (AMD EPYC).", "Together these used 2.4 vCPU-minutes."]}}